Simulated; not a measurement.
{"formula": "Ni", "space_group": "Fm-3m", "property": "surface energy and work function", "of": {"face": "(1 1 0)", "termination": "Ni, with Ni at 1.23 Å beneath it as cut"}, "method": {"name": "r²SCAN on a slab", "program": "dft", "known_error": "In our r²SCAN tests on four faces of Fe and Ni, work functions were 0.25 to 1.0 eV too low, and Fe's mean surface energy matched measurement; other magnets' are untested."}, "notes": ["The slab was started in the crystal's magnetic order, and no other was tried at the face.", "The surface stress is rough: in our test on one face of a metal, it went from 0.8 to 1.9 N/m with the mesh and the thickness.", "The moments are sizes, for each element's outermost atoms, however deep those lie. Each is within a sphere whose radius is about 0.4 of its atom's shortest bond, so a change in that bond at the face changes the value by that alone.", "The cut breaks 70.2 Ni–Ni (2.46 Å) bonds per nm², for the two new faces together.", "The slab is bare and stoichiometric. A learned potential (PET-OMat) chose its cut and starting positions, from which r²SCAN relaxed it. A reconstruction may have been missed, and no other thickness was tried.", "The remaining notes are on the crystal's structure and ground state.", "r²SCAN can give a metal moments that are too large, or that the real one lacks, and can choose the wrong order."], "caution": "The crystal's structure or ground state is in some doubt; see the notes after the results.", "structure": {"cell": {"a": 3.478}, "sites": [["Ni", "4a", 0, 0, 0]], "relaxed_in": "r²SCAN", "starting_structure": "a calculated one from the Open Quantum Materials Database", "slab": {"atoms": 20, "thickness_A": 12.3, "surface_cell": {"a": 2.46, "b": 6.95, "gamma": 90.0}}}, "values": {"surface_energy_J_per_m2": 2.55, "work_function_eV": 4.29, "tensile_surface_stress_averaged_over_directions_N_per_m": 1.7, "outer_atoms_move_out_from_slab_middle_A": {"Ni": -0.09}, "moment_within_spheres_of_topmost_atoms_μB": {"Ni": 0.91}, "their_moment_within_spheres_in_the_crystal_μB": {"Ni": 0.81}}, "measured": ["The measured work function is 5.15 ± 0.1 eV, at room temperature, by photoelectric yield, on a polycrystalline film (Eastman, Physical Review B, 1970).", "The measured work function is 5.22 eV, of the clean (100) face, by photoelectric measurement, on a single crystal (Farnsworth and Madden, Journal of Applied Physics, 1961).", "The measured work function is 5.36 eV, on the (111) face, on a single crystal (quoted by Tran et al., arXiv:1902.07811, 2019).", "A measured value depends on the face, and on how clean and flat the surface was.", "Measured on Ni (Fm-3m): mean surface energy 1.94 J/m² (at melting point, in vacuum, zero creep).", "Measured on Ni (Fm-3m): mean surface energy 2.28 J/m² (crystal-vapor).", "Measured on Ni (fcc, Fm-3m): mean surface energy 2.27 J/m² (value for 0 K).", "Measured: work function 5.04 eV (fcc, single crystal, (110) face, photoemission)."], "ground_state": {"method": "r²SCAN", "program": "dft", "energy_above_hull_meV_per_atom": 0, "magnetic_order": "ferromagnetic"}, "notes_on_the_results": {"notes": ["Another cut of this face gives 2.54 J/m².", "The remaining notes are on the crystal's structure and ground state.", "The crystal's relaxation began in space group Im-3m with 1 atom in the primitive cell, and didn't keep that symmetry.", "Only estimates put some other structures of this formula higher, so one may still be lower. They rest partly on a stored DFT result in the DFT code's r²SCAN, and partly on a structure that a learned potential relaxed, and DFT didn't."]}, "run_times": {"this_property": ["The learned potential PET-OMat, first guess at the structure, which DFT may not use (4 atoms): 7 s on 4 vCPUs (AMD EPYC).", "The learned potential PET-OMat, screening and relaxations of candidate slabs, 3 runs (at most 96 atoms): from 18 s (1 face) to 50 s (7 faces) on 16 vCPUs (AMD EPYC), summing to 99 s.", "r²SCAN relaxation in a fixed cell, 4 runs (spin-polarised, cell with vacuum): from 23 s (8 atoms, 225 k-points, 4 steps) to 86 s (20 atoms, 90 k-points, 9 steps) on 16 vCPUs (AMD EPYC), summing to 3.2 min.", "r²SCAN single point, 3 runs (spin-polarised, cell with vacuum): from 42 s (20 atoms, 176 k-points) to 94 s (24 atoms, 154 k-points) on 16 vCPUs (AMD EPYC), summing to 3.6 min.", "r²SCAN single point, 4 runs (spin-polarised): from 34 s (4 atoms, 4,840 k-points) to 83 s (4 atoms, 5,082 k-points) on 4 vCPUs (AMD EPYC), summing to 3.6 min.", "Together these used 2.5 vCPU-hours.", "These runs were for 4 cuts of its faces together."]}}